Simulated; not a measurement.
{"formula": "YScMg14", "space_group": "P4/mmm", "property": "Bader charges", "method": {"name": "r²SCAN, with Bader's analysis of the density", "program": "our DFT code", "known_error": "In our tests on over 100 crystals, our DFT code's and VASP's mean charges of an element differed by 0.01 e in the median, and by about 0.3 e at most, in perchlorates, where our DFT code's match a calculation with all the electrons."}, "notes": ["Sites are numbered by element in the order of the structure's list, and are given only where an element's atoms differ by 0.05 e or more.", "A Bader charge is not an oxidation state: in a salt it's usually smaller, and in an alloy it also counts how the atoms share the space.", "Our own script averages the atoms' charges, and gives any maximum of the density on a bond between two like atoms of a non-metal or metalloid to those atoms.", "Electrons between the atoms, as in an electride, count as an atom's unless the density has a maximum there."], "values": {"mean_charges_e": {"Y": 0.84, "Sc": 0.86, "Mg": -0.12}, "charges_of_unlike_sites_e": {"Mg1": 0.62, "Mg2": 0.63, "Mg3": -0.49, "Mg4": 0.65, "Mg5": -0.41}, "mean_basin_volumes_Å3": {"Y": 23.9, "Sc": 19.3, "Mg": 23.4}}, "structure": {"cell": {"a": 6.895, "c": 7.803}, "sites": [["Y", "1a", 0, 0, 0], ["Sc", "1c", 0.5, 0.5, 0], ["Mg", "1b", 0, 0, 0.5], ["Mg", "1d", 0.5, 0.5, 0.5], ["Mg", "2e", 0, 0.5, 0.5], ["Mg", "2f", 0, 0.5, 0], ["Mg", "8r", 0.2544, 0.2544, 0.2592]], "relaxed_in": "r²SCAN", "starting_structure": "a calculated one from the Alexandria database"}, "ground_state": {"method": "r²SCAN", "program": "our DFT code", "energy_above_hull_meV_per_atom": 16, "magnetic_order": "none"}, "run_times": {"this_property": ["Our DFT code, r²SCAN single point with Bader charges (16 atoms, 588 k-points): 22 s on 16 vCPUs (AMD EPYC)."]}}